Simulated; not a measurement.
{"property": "migration barrier of a dopant or an impurity", "host": "InP", "host_structure": "zinc-blende", "guest": "Ga", "defect": "interstitial Ga", "charge": 1, "unpaired_electrons": 0, "choice_of_charge": "A rough first look in r²SCAN tried the charges +3 and +1. This one was taken as the lowest of those over part of the gap. It needn't be the stable one at a given Fermi level.", "definition": "The highest point of the lowest path that was found on which the guest can travel without end in at least one direction, counted from the defect's lowest form (a form is a relaxed local minimum), at a fixed charge and spin. As for diffusion in equilibrium, the path needn't pass through that form, though a guest that starts there has to get out of it first. The guest may take a host atom's site while that atom stays beside it (within 3.3 Å for the lowest form, unless the path has a lower one, and about 4.7 Å on the way, or 0.3 Å more in the larger cell). It leaves out the energy to form the defect, and any trapping at others.", "method": "Plane-wave PAW DFT in our DFT code, on the host's r²SCAN lattice, with the supercell fixed and all atoms free. Forms were relaxed from many starts and joined by climbing-image elastic bands, in r²SCAN at 420 eV, in 64 sites with 2×2×2 k-points. The search then went on from its low forms and hops in 216 sites with one mean-value k-point. In all it took 88 relaxations and 58 bands in r²SCAN. r²SCAN's barrier is from single points on the deciding structures, at 520 eV with 2×2×2 k-points. HSE06's adds to each of those the change from r²SCAN to HSE06 in the 64-site cell, where both relaxed the forms and the bands. HSE06 had no search of its own. The barrier has no spin polarisation. Single points at 420 eV, with the searches' k-points, then tested the lowest form and the highest saddle against r²SCAN's triplet and, if that lay under 2.5 eV above, against a start with opposite spins. Warnings about magnetism can come from those. A charged cell has a uniform background, and no correction, which would nearly cancel in a barrier. There is no zero-point, thermal, spin–orbit or added dispersion term.", "known_errors": "Against measured barriers of interstitials, r²SCAN missed 13 in covalent semiconductors, mostly silicon, by 0.11 eV on average (at worst 0.75 too low); 5 of H, Li and He in TiO₂, SnO₂ and In₂O₃ by 0.42 eV on average (at worst 1.15 too low); and 10 loosely measured ones, most in nitrides, by 0.43 eV on average (at worst 1.15 too low). HSE06 did about as well. None was of a halogen or in HfO₂, ZrO₂ or Al₂O₃, and a measured barrier can include trapping or be along a harder direction. The search can miss a lower form or path. A second one, with other random starts and twice the effort, moved 3 of 97 barriers by over 0.1 eV. VASP, on the same structures, came within 0.02 eV of 18 r²SCAN barriers of closed-shell defects in hosts with a gap, on average, and 0.11 at worst.", "migration_barrier_eV": {"r2SCAN": 1.09, "HSE06": 1.12}, "r2SCAN_barrier_is_for_travel": "in all three dimensions", "directions": {"about": "These are r²SCAN's as relaxed, and those by extent count from form A. Directions and planes are in the conventional cell, and stand for their equivalents, which together may span more dimensions than one path does. All but the lowest had a lighter search, and so are upper bounds.", "r2SCAN_barriers_by_extent_of_travel_eV": {"in all three dimensions": 1.11}}, "path": {"about": "Structures and energies here are r²SCAN's as relaxed, before the final single points, and energies count from form A. A letter stands for all of a form's copies by symmetry, and a hop may be taken either way. Up to five of the lowest forms are listed, with those on the path. Other atoms than those named may lie well off their sites.", "forms": {"A": {"r2SCAN_energy_eV": 0.0, "is": "Ga between the sites. Nearest to the guest are 4 P at 2.57 to 2.58 Å and 6 In at 3.09 Å."}, "B": {"r2SCAN_energy_eV": 0.3, "is": "Ga between the sites. Nearest to the guest are 4 In at 2.79 Å and 6 P at 2.95 to 2.96 Å."}, "C": {"r2SCAN_energy_eV": 0.83, "is": "Ga 0.7 Å from a site of P, with a displaced P atom 2.2 Å from it. Nearest to the guest are 1 P at 2.16 Å and 1 In at 2.51 Å."}, "D": {"r2SCAN_energy_eV": 0.87, "is": "Ga 0.8 Å from a site of In, with a displaced In atom 2.5 Å from it. Nearest to the guest are 3 P at 2.36 to 2.37 Å and 1 In at 2.48 Å."}, "E": {"r2SCAN_energy_eV": 0.92, "is": "Ga on a site of In, with a displaced In atom 3.1 Å from it. Nearest to the guest are 4 P at 2.38 to 2.53 Å."}}, "hops": [{"hop": 1, "between": ["A", "B"], "largest_moves": "Ga by 2.6 Å", "r2SCAN_energies_along_it_eV": [0.0, 0.14, 0.63, 1.11, 0.68, 0.37, 0.3], "is_the_highest": true}], "a_sequence_of_hops_that_repeats": [1, 1], "at_the_highest_saddle": "Nearest to the guest are 3 P at 2.55 Å and 3 In at 2.75 to 2.76 Å.", "in_HSE06": "Its value is from another path than this one, which comes close in r²SCAN."}, "r2SCAN_as_relaxed_by_sites_in_the_supercell_eV": {"64": 1.13, "216": 1.11, "64, for the larger cell's form and saddle": 1.13}, "structures": {"about": "The cells are the host's r²SCAN ones. The atoms are those within 4.5 Å of the guest, in Å from it, as r²SCAN relaxed them. The saddle needn't lie beside the lowest form.", "space_group": "F-43m (216)", "conventional_cell_ang": [[5.907, 0.0, 0.0], [0.0, 5.907, 0.0], [0.0, 0.0, 5.907]], "supercell_ang": [[0.0, -17.722, 0.0], [-17.722, 0.0, 0.0], [0.0, 0.0, -17.722]], "lowest_form": ["Ga 0.00 0.00 0.00", "P 1.48 1.49 1.48", "P 1.48 -1.48 -1.49", "P -1.49 -1.48 1.48", "P -1.49 1.49 -1.49", "In 0.00 -3.09 0.00", "In 0.00 0.00 3.09", "In 3.09 0.00 0.00", "In 0.00 0.00 -3.09", "In -3.09 0.00 0.00", "In 0.00 3.09 0.00"], "highest_saddle": ["Ga 0.00 0.00 0.00", "P -0.85 0.85 -2.25", "P -0.86 -2.25 0.85", "P 2.25 0.86 0.85", "In 0.79 -0.79 2.52", "In 0.79 2.52 -0.79", "In -2.52 -0.79 -0.79", "P 2.13 -2.13 -2.13", "In 3.67 -0.67 -0.67", "In 0.67 -3.67 -0.67", "In 0.67 -0.67 -3.67", "In -2.21 2.21 2.21", "P -3.77 0.77 0.77", "P -0.77 0.77 3.77", "P -0.77 3.77 0.77"]}, "warnings_in_any_run_including_those_set_aside": {"cutoff_below_recommended": "The cutoff of 420 eV is below the recommended 500 eV.", "neb_end_point": "The first end point is at least 0.311 eV higher than another geometry on the same side of the energy maximum, so the barrier from this end point is underestimated.", "lost_moment": "An atom or the cell lost its initial magnetic moment."}, "run_times": ["a first look at one charge, with several r²SCAN relaxations side by side, in our DFT code (65 atoms): 453 s on 16 vCPUs (AMD EPYC).", "a stretch of the search, which is many r²SCAN relaxations and elastic bands, in our DFT code, 3 runs (65 atoms): 3,365 to 6,268 s each on 16 vCPUs (AMD EPYC).", "r²SCAN single point, in our DFT code, 2 runs (65 atoms): 45 to 59 s each on 16 vCPUs (AMD EPYC).", "a stretch of the search, which is many r²SCAN relaxations and elastic bands, in our DFT code (217 atoms): 4,537 s on 32 vCPUs (AMD EPYC).", "r²SCAN single point, at the higher cutoff and on the finer mesh, in our DFT code, 4 runs (217 atoms): 374 to 403 s each on 16 vCPUs (AMD EPYC, Intel Xeon).", "relaxations in r²SCAN and then in HSE06, in our DFT code (65 atoms): 224 s on 16 vCPUs (AMD EPYC).", "elastic bands in r²SCAN and then in HSE06, with their ends' relaxations, in our DFT code, 3 runs (65 atoms): 1,096 to 1,252 s each on 16 vCPUs (AMD EPYC).", "HSE06 single point, in our DFT code (65 atoms): 211 s on 16 vCPUs (AMD EPYC).", "r²SCAN single points that test a closed shell against spin-polarised states, in our DFT code (217 atoms): 482 s on 32 vCPUs (AMD EPYC).", "r²SCAN and HSE06 single points that test a closed shell against spin-polarised states, in our DFT code, 2 runs (65 atoms): 1,267 to 1,315 s each on 16 vCPUs (AMD EPYC)."]}